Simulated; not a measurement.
{"material": "amorphous Si₀.₇Ti₀.₃O₂ on monolayer MoS₂", "family": "amorphous insulators on monolayer channels", "design": {"channel": "MoS2", "host": "Si", "guest": "Ti", "share": 0.3, "nitrogen": 0}, "what": "one periodic stack of amorphous Si₀.₇Ti₀.₃O₂ and monolayer MoS₂, with two interfaces", "formula": "Mo12Ti12H8O84S24Si28", "method": "A stack is periodic, with one perfect trigonal prismatic sheet of 12 formula units between the two faces of a film of the insulator. The film was melted and quenched alone by the learned potential PET-MAD, with every mass set to 25 u, and four hydrogens on each face, which extra anions balance (two H₂O in an oxide). Restraints kept it within 21 Å, the anions apart, and each hydrogen on an anion near its face. That potential, with D3's dispersion, laid the sheet on the film and set the stack's height. Then r²SCAN+rVV10 relaxed its atoms for up to about eight steps at Γ, and r²SCAN at one other k-point lined up the sheet and the film's middle by the potentials at their atoms. The insulator's edges are medians over 6 cells of the glass alone, which PET-MAD quenched and r²SCAN relaxed. They are from PBE0 with 1/ε∞ of exact exchange, in one snapshot of PET-MAD's zero-point and 300 K vibrations. The sheet is cut from the 2H crystal, as r²SCAN+rVV10 relaxes that. Its edges are the free sheet's in HSE06, each moved as spin–orbit coupling moves r²SCAN's. The code is our DFT code, but for the crystal, the spin–orbit shifts and the glass's ε∞, which are VASP's.", "check_against_measurements": {"summary": "This method failed its check, against 20 barriers for holes by photoemission on MoS₂ and WS₂ of one or more layers. A change of insulator was 1.31 eV off (root mean square), where 0.5 was allowed and predicting no change gives 1.28. The values were 1.0 eV off, and the worst, one each of TiO₂ and ZnO, 2.5 eV. Three changes of channel on silica were 0.95 eV off, against 0.57. Six conduction edges by internal photoemission were from 0.4 eV too low to 1.4 eV too high. These figures are from before hydrogen was tethered to the anions in the melt. The channel's gap, which the barrier for electrons subtracts, is unchecked, as are the density, the permittivity and the bonds.", "properties": {}}, "caveats": ["The barriers rest on the dipoles of the film's faces, which the potential and the assumed amount of hydrogen set, and the standard errors leave that out. The potential feels no long-range field, and nothing keeps a film unpolarised. So a stack's barriers are for the film's middle, between faces whose own can differ by 2 eV. An insulator that is grown on a sheet may meet it quite differently, and its screening of the sheet's gap isn't included.", "A stack has a gap if r²SCAN gives it over 0.3 eV at its one k-point. The others are averaged in, and the mean is unsound if they are the majority.", "By our own rule, a cell is partly crystallised if its cations' strongest Bragg peak is over half a perfect crystal's. Glassy ones have 0.15 to 0.4 of it, and some lie between.", "The hybrid's gaps of these glasses can miss those of real films by about 2 eV either way. Silica's is 9.9 eV against a measured 8.9 (Afanas'ev and Stesmans, 2000).", "The quick quench leaves defects in some films, such as molecules of water, or silicon with under four anions."], "against_photoemission": "This very pair wasn't compared. In the check's SiO₂ on monolayer MoS₂, the insulator's conduction edge over the channel's valence edge is 1.41 eV above one group's measured value. In the check's SiO₂ on multilayer MoS₂, the insulator's conduction edge over the channel's valence edge is 0.97 eV above one group's measured value. This design may miss by another amount.", "this_stack": {"electron_barrier_ev": 1.941, "hole_barrier_ev": 3.183, "r2scan_gap_at_one_k_point_ev": 2.133}, "mean_of_all_stacks": {"electron_barrier_ev": 1.43, "hole_barrier_ev": 3.693, "percent_with_a_gap": 100.0}, "partly_crystallised": false, "strongest_bragg_peak_of_the_cations": 0.196, "closest_pair_across_without_hydrogen": {"atoms": "S–O", "angstrom": 3.09}, "hydrogens_on_no_anion": 0, "oxygens_with_two_or_more_hydrogens": 0, "silicons_with_under_four_anions": 0, "quench_ps": 14.1, "structure_from_learned_potential": {"lattice_angstrom": [[11.0, 0.0, 0.0], [-5.5, 9.526, 0.0], [0.0, 0.0, 29.21]], "sites_fractional": [["Mo", 0.1535, 0.6737, 0.0515], ["S", 0.8202, 0.3406, 0.9981], ["S", 0.8188, 0.3397, 0.1042], ["Mo", 0.3198, 0.0071, 0.0514], ["S", 0.9869, 0.6736, 0.9981], ["S", 0.9867, 0.6752, 0.1044], ["Mo", 0.1538, 0.1737, 0.0517], ["S", 0.8192, 0.8398, 0.9978], ["S", 0.8184, 0.8407, 0.1029], ["Mo", 0.3203, 0.5073, 0.0519], ["S", 0.988, 0.1746, 0.9981], ["S", 0.9863, 0.1731, 0.1046], ["Mo", 0.4863, 0.8396, 0.0513], ["S", 0.154, 0.5071, 0.9985], ["S", 0.1529, 0.5071, 0.1049], ["Mo", 0.4865, 0.3407, 0.052], ["S", 0.1545, 0.0084, 0.998], ["S", 0.1541, 0.0076, 0.1044], ["Mo", 0.6511, 0.6728, 0.0513], ["S", 0.3204, 0.3414, 0.9991], ["S", 0.3196, 0.3405, 0.1053], ["Mo", 0.8199, 0.008, 0.0506], ["S", 0.4855, 0.6728, 0.9982], ["S", 0.4864, 0.6742, 0.1048], ["Mo", 0.6525, 0.1731, 0.051], ["S", 0.3199, 0.8404, 0.9983], ["S", 0.3202, 0.8408, 0.1045], ["Mo", 0.8196, 0.5074, 0.0514], ["S", 0.4856, 0.1737, 0.9984], ["S", 0.4865, 0.1733, 0.1048], ["Mo", 0.9877, 0.8414, 0.0509], ["S", 0.6528, 0.5079, 0.9988], ["S", 0.6536, 0.5082, 0.1049], ["Mo", 0.9868, 0.3401, 0.0515], ["S", 0.6523, 0.0065, 0.9977], ["S", 0.6534, 0.0074, 0.104], ["Si", 0.6435, 0.907, 0.8158], ["O", 0.0973, 0.2322, 0.7267], ["O", 0.7136, 0.9134, 0.7646], ["O", 0.8116, 0.3316, 0.7003], ["O", 0.4834, 0.8647, 0.8049], ["Si", 0.8033, 0.3683, 0.2288], ["O", 0.2577, 0.2951, 0.807], ["O", 0.9396, 0.2032, 0.4761], ["O", 0.4314, 0.3338, 0.4822], ["O", 0.3582, 0.0435, 0.7906], ["Ti", 0.6088, 0.6623, 0.5601], ["Si", 0.4723, 0.368, 0.4288], ["O", 0.5876, 0.0738, 0.7332], ["Si", 0.4613, 0.6333, 0.6608], ["O", 0.772, 0.761, 0.703], ["Si", 0.869, 0.4525, 0.6616], ["O", 0.3363, 0.0711, 0.5235], ["O", 0.3506, 0.2326, 0.4008], ["Si", 0.8966, 0.81, 0.4865], ["Si", 0.9983, 0.006, 0.236], ["O", 0.4638, 0.5187, 0.8478], ["O", 0.5305, 0.7537, 0.7008], ["Ti", 0.9714, 0.782, 0.6066], ["O", 0.5497, 0.5483, 0.6663], ["O", 0.8391, 0.3833, 0.2836], ["Si", 0.7231, 0.2528, 0.3146], ["O", 0.0123, 0.6616, 0.5825], ["O", 0.5738, 0.2472, 0.3063], ["O", 0.0506, 0.9407, 0.2766], ["O", 0.4469, 0.9184, 0.4809], ["O", 0.8051, 0.5535, 0.6742], ["Ti", 0.4207, 0.2677, 0.54], ["O", 0.1958, 0.5348, 0.5882], ["O", 0.0833, 0.9516, 0.5812], ["O", 0.8015, 0.2238, 0.2129], ["O", 0.2514, 0.9664, 0.4351], ["O", 0.7256, 0.581, 0.8386], ["O", 0.4913, 0.6927, 0.6084], ["Si", 0.5354, 0.667, 0.3907], ["Ti", 0.3306, 0.7053, 0.5684], ["O", 0.9658, 0.8965, 0.1947], ["O", 0.5986, 0.6412, 0.7713], ["Ti", 0.4263, 0.9501, 0.7612], ["O", 0.0633, 0.8068, 0.6593], ["O", 0.2228, 0.7305, 0.5238], ["Ti", 0.6794, 0.3979, 0.8509], ["Si", 0.7541, 0.0817, 0.2435], ["Si", 0.6559, 0.7699, 0.7347], ["O", 0.1687, 0.1792, 0.3154], ["O", 0.7014, 0.9556, 0.4886], ["Si", 0.5409, 0.3336, 0.2676], ["Si", 0.0297, 0.184, 0.6762], ["Ti", 0.2828, 0.9175, 0.4918], ["O", 0.2997, 0.0529, 0.64], ["O", 0.5029, 0.3085, 0.8262], ["O", 0.621, 0.377, 0.4167], ["O", 0.9794, 0.9284, 0.3596], ["O", 0.2944, 0.5457, 0.6702], ["Si", 0.191, 0.0886, 0.6124], ["O", 0.7666, 0.7071, 0.6136], ["Si", 0.87, 0.2988, 0.4875], ["Ti", 0.2529, 0.8778, 0.6579], ["O", 0.8123, 0.4975, 0.5327], ["Si", 0.8443, 0.8644, 0.3923], ["O", 0.9911, 0.4634, 0.4852], ["Si", 0.6143, 0.6334, 0.8264], ["Si", 0.7447, 0.3528, 0.5622], ["O", 0.0041, 0.2549, 0.8435], ["O", 0.7633, 0.7296, 0.5206], ["O", 0.6119, 0.9573, 0.2189], ["O", 0.2787, 0.2275, 0.5819], ["Si", 0.2397, 0.2537, 0.2663], ["O", 0.3079, 0.8581, 0.7139], ["O", 0.1248, 0.1665, 0.2265], ["O", 0.7586, 0.2744, 0.3678], ["Si", 0.5382, 0.8408, 0.4793], ["O", 0.4386, 0.6299, 0.3452], ["O", 0.5631, 0.4819, 0.2866], ["Ti", 0.0037, 0.6099, 0.5211], ["Si", 0.1129, 0.0135, 0.3264], ["O", 0.2863, 0.4172, 0.2692], ["O", 0.6345, 0.3633, 0.9099], ["O", 0.4918, 0.5175, 0.4144], ["O", 0.8031, 0.3789, 0.6138], ["O", 0.0412, 0.5316, 0.6613], ["Si", 0.8593, 0.0375, 0.4677], ["Si", 0.6513, 0.2487, 0.4097], ["O", 0.7187, 0.1119, 0.2948], ["O", 0.0087, 0.0249, 0.7972], ["O", 0.5004, 0.1088, 0.3975], ["O", 0.6572, 0.7889, 0.8457], ["O", 0.5118, 0.6961, 0.2466], ["O", 0.3772, 0.2398, 0.2534], ["O", 0.5763, 0.2753, 0.563], ["O", 0.8579, 0.0982, 0.6818], ["Si", 0.8486, 0.2162, 0.8279], ["Ti", 0.4534, 0.5657, 0.2886], ["Ti", 0.075, 0.2086, 0.7892], ["O", 0.8775, 0.2119, 0.7727], ["Si", 0.3832, 0.3487, 0.8426], ["Si", 0.3379, 0.0785, 0.3949], ["O", 0.9192, 0.4974, 0.1988], ["O", 0.7279, 0.0569, 0.8416], ["O", 0.4898, 0.7315, 0.524], ["O", 0.0223, 0.7739, 0.4957], ["Si", 0.7212, 0.636, 0.665], ["O", 0.3268, 0.8154, 0.6128], ["O", 0.8548, 0.77, 0.4332], ["O", 0.2477, 0.0094, 0.3478], ["O", 0.8427, 0.0001, 0.4135], ["O", 0.6943, 0.7573, 0.3691], ["O", 0.9531, 0.9773, 0.4911], ["O", 0.8031, 0.2586, 0.5386], ["O", 0.6473, 0.3537, 0.2247], ["O", 0.8611, 0.0223, 0.2466], ["O", 0.0867, 0.0942, 0.6505], ["O", 0.7936, 0.3246, 0.8384], ["O", 0.734, 0.2443, 0.4541], ["Ti", 0.772, 0.1624, 0.7201], ["O", 0.5178, 0.4876, 0.557], ["O", 0.5177, 0.7604, 0.4306], ["Si", 0.1489, 0.4829, 0.6408], ["O", 0.0673, 0.3155, 0.6429], ["O", 0.3362, 0.2755, 0.8932], ["H", 0.5702, 0.9866, 0.1956], ["H", 0.5435, 0.791, 0.2352], ["H", 0.9299, 0.5883, 0.2047], ["H", 0.9013, 0.888, 0.1709], ["H", 0.9945, 0.9835, 0.8271], ["H", 0.538, 0.3306, 0.9189], ["H", 0.2707, 0.2911, 0.9104], ["H", 0.408, 0.139, 0.8025]]}, "structure_after_r2scan": {"lattice_angstrom": [[11.0, 0.0, 0.0], [-5.5, 9.526, 0.0], [0.0, 0.0, 29.21]], "sites_fractional": [["Mo", 0.1154, 0.6943, 0.0547], ["S", 0.7839, 0.3616, 0.0014], ["S", 0.7811, 0.3605, 0.1079], ["Mo", 0.2821, 0.0279, 0.0543], ["S", 0.9488, 0.6943, 0.0011], ["S", 0.9488, 0.6949, 0.1079], ["Mo", 0.1155, 0.1943, 0.0545], ["S", 0.7819, 0.8613, 0.0012], ["S", 0.7816, 0.8612, 0.1075], ["Mo", 0.2822, 0.5284, 0.0547], ["S", 0.9489, 0.1949, 0.0012], ["S", 0.9494, 0.194, 0.1084], ["Mo", 0.4487, 0.861, 0.0545], ["S", 0.1152, 0.5276, 0.0013], ["S", 0.1162, 0.5282, 0.1083], ["Mo", 0.4491, 0.3614, 0.0545], ["S", 0.1155, 0.0279, 0.0008], ["S", 0.1167, 0.0283, 0.1077], ["Mo", 0.6148, 0.6941, 0.0546], ["S", 0.2819, 0.3617, 0.0013], ["S", 0.2823, 0.3612, 0.1081], ["Mo", 0.7824, 0.0285, 0.0546], ["S", 0.4487, 0.6944, 0.001], ["S", 0.4488, 0.6947, 0.1082], ["Mo", 0.6155, 0.1948, 0.0543], ["S", 0.2819, 0.8605, 0.001], ["S", 0.2823, 0.8615, 0.108], ["Mo", 0.7821, 0.5278, 0.0546], ["S", 0.4487, 0.1946, 0.0011], ["S", 0.4486, 0.1945, 0.1079], ["Mo", 0.9494, 0.8615, 0.0544], ["S", 0.6156, 0.5283, 0.0011], ["S", 0.6153, 0.5276, 0.1082], ["Mo", 0.9492, 0.3611, 0.0551], ["S", 0.6156, 0.028, 0.001], ["S", 0.6151, 0.0284, 0.1078], ["Si", 0.6283, 0.8958, 0.8119], ["O", 0.0978, 0.2442, 0.7265], ["O", 0.7056, 0.8957, 0.7629], ["O", 0.8241, 0.3048, 0.6889], ["O", 0.474, 0.8648, 0.7962], ["Si", 0.8193, 0.377, 0.2303], ["O", 0.2389, 0.2666, 0.8109], ["O", 0.9685, 0.2051, 0.4737], ["O", 0.4276, 0.3225, 0.4821], ["O", 0.3677, 0.0541, 0.7725], ["Ti", 0.6366, 0.6607, 0.5619], ["Si", 0.4836, 0.3595, 0.4299], ["O", 0.5821, 0.0414, 0.7161], ["Si", 0.4667, 0.6087, 0.6594], ["O", 0.7721, 0.7399, 0.7065], ["Si", 0.8791, 0.4444, 0.6585], ["O", 0.3495, 0.0561, 0.523], ["O", 0.3712, 0.2244, 0.3997], ["Si", 0.9363, 0.8204, 0.4894], ["Si", 0.0051, 0.0073, 0.2411], ["O", 0.4404, 0.5018, 0.8469], ["O", 0.5311, 0.7339, 0.6977], ["Ti", 0.9675, 0.7778, 0.596], ["O", 0.5559, 0.5263, 0.6679], ["O", 0.8584, 0.3969, 0.2848], ["Si", 0.7419, 0.2711, 0.3169], ["O", 0.0441, 0.6776, 0.576], ["O", 0.5964, 0.275, 0.3115], ["O", 0.0569, 0.9338, 0.2793], ["O", 0.4799, 0.9189, 0.4813], ["O", 0.8105, 0.5328, 0.6804], ["Ti", 0.4341, 0.249, 0.5373], ["O", 0.2046, 0.5163, 0.5838], ["O", 0.0821, 0.9615, 0.5815], ["O", 0.8204, 0.2333, 0.2155], ["O", 0.2831, 0.9597, 0.4325], ["O", 0.7046, 0.5688, 0.8406], ["O", 0.5002, 0.6676, 0.6068], ["Si", 0.558, 0.662, 0.3913], ["Ti", 0.3481, 0.6878, 0.5666], ["O", 0.9541, 0.898, 0.1988], ["O", 0.5823, 0.622, 0.771], ["Ti", 0.4219, 0.9404, 0.7484], ["O", 0.041, 0.7895, 0.6523], ["O", 0.2503, 0.72, 0.519], ["Ti", 0.6655, 0.3871, 0.8518], ["Si", 0.7704, 0.0929, 0.2473], ["Si", 0.6505, 0.7504, 0.7344], ["O", 0.181, 0.169, 0.3193], ["O", 0.7354, 0.9541, 0.4896], ["Si", 0.5569, 0.3462, 0.2695], ["Si", 0.0433, 0.1792, 0.676], ["Ti", 0.3092, 0.9083, 0.489], ["O", 0.2965, 0.0129, 0.6359], ["O", 0.4875, 0.2929, 0.829], ["O", 0.6357, 0.3706, 0.4235], ["O", 0.0061, 0.9125, 0.3651], ["O", 0.2985, 0.5212, 0.6666], ["Si", 0.2069, 0.0812, 0.6136], ["O", 0.7687, 0.6856, 0.6168], ["Si", 0.901, 0.3019, 0.4855], ["Ti", 0.2264, 0.8321, 0.6518], ["O", 0.8419, 0.5046, 0.5254], ["Si", 0.8648, 0.8534, 0.3951], ["O", 0.0213, 0.4659, 0.4803], ["Si", 0.5921, 0.6182, 0.8266], ["Si", 0.7707, 0.3621, 0.5558], ["O", 0.9875, 0.2517, 0.8386], ["O", 0.831, 0.7536, 0.5335], ["O", 0.6371, 0.9644, 0.2206], ["O", 0.3104, 0.2205, 0.5845], ["Si", 0.2516, 0.2502, 0.271], ["O", 0.2845, 0.8239, 0.7086], ["O", 0.1388, 0.1626, 0.2306], ["O", 0.7853, 0.2931, 0.3696], ["Si", 0.5711, 0.8409, 0.4802], ["O", 0.4615, 0.6377, 0.3465], ["O", 0.5761, 0.4972, 0.2841], ["Ti", 0.037, 0.6142, 0.5162], ["Si", 0.13, 0.0033, 0.3286], ["O", 0.2911, 0.4118, 0.2756], ["O", 0.6315, 0.3527, 0.9114], ["O", 0.5054, 0.5084, 0.4133], ["O", 0.8134, 0.4014, 0.6085], ["O", 0.0537, 0.5271, 0.6563], ["Si", 0.8904, 0.0391, 0.4662], ["Si", 0.6748, 0.2507, 0.4116], ["O", 0.7241, 0.1249, 0.2967], ["O", 0.9899, 0.0142, 0.7932], ["O", 0.5292, 0.1098, 0.3956], ["O", 0.6269, 0.7732, 0.8439], ["O", 0.4957, 0.6928, 0.2449], ["O", 0.3926, 0.2437, 0.2575], ["O", 0.6025, 0.2703, 0.552], ["O", 0.8728, 0.0728, 0.6798], ["Si", 0.8295, 0.2038, 0.8228], ["Ti", 0.4581, 0.5698, 0.2889], ["Ti", 0.0641, 0.2, 0.7881], ["O", 0.8539, 0.1892, 0.768], ["Si", 0.3676, 0.3319, 0.8459], ["Si", 0.3651, 0.0741, 0.3924], ["O", 0.9323, 0.5047, 0.1993], ["O", 0.7124, 0.0448, 0.8382], ["O", 0.5233, 0.7316, 0.5245], ["O", 0.0648, 0.7845, 0.4912], ["Si", 0.729, 0.6165, 0.6685], ["O", 0.3319, 0.7874, 0.6104], ["O", 0.8625, 0.7627, 0.44], ["O", 0.272, 0.0039, 0.3458], ["O", 0.8655, 0.9943, 0.4126], ["O", 0.7185, 0.7447, 0.3704], ["O", 0.9928, 0.9875, 0.4885], ["O", 0.8441, 0.2735, 0.5382], ["O", 0.6613, 0.3584, 0.2271], ["O", 0.8798, 0.0381, 0.2562], ["O", 0.1305, 0.1097, 0.6563], ["O", 0.7733, 0.3122, 0.8324], ["O", 0.758, 0.2392, 0.4549], ["Ti", 0.7714, 0.1347, 0.7118], ["O", 0.5563, 0.4909, 0.5529], ["O", 0.5491, 0.7583, 0.4321], ["Si", 0.155, 0.4668, 0.6366], ["O", 0.0639, 0.2995, 0.6393], ["O", 0.3278, 0.2676, 0.8975], ["H", 0.5984, 0.99, 0.1952], ["H", 0.5454, 0.7929, 0.2371], ["H", 0.9428, 0.5962, 0.2037], ["H", 0.8789, 0.8887, 0.1795], ["H", 0.0372, 0.9693, 0.8066], ["H", 0.5372, 0.3119, 0.9239], ["H", 0.2694, 0.2892, 0.9165], ["H", 0.4116, 0.1385, 0.7912]]}, "definitions": "The barrier for holes is the channel's valence edge less the insulator's, and that for electrons is the insulator's conduction edge less the channel's. By our own rule, the glass's valence edge passes over one filled level for every 20 anions, which in oxides usually puts it 0.2 to 0.7 eV under the highest, and with nitrogen can put it further. Its conduction edge passes over up to as many empty levels that are spread over fewer than ten atoms.", "run_times": ["r²SCAN and HSE06 on the channel in our DFT code, 2 runs (3 to 12 atoms): 8 to 30 s each on 16 vCPUs (AMD EPYC, Intel Xeon).", "melt, quench and vibrations of the glass with PET-MAD, 6 runs (111 atoms): 951 to 2,157 s each on 4 vCPUs (AMD EPYC, Intel Xeon).", "r²SCAN relaxation of the glass in our DFT code, 6 runs (111 atoms): 108 to 285 s each on 16 vCPUs (AMD EPYC).", "levels of the glass in our DFT code, once with HSE06 and twice with dielectric-dependent PBE0, 6 runs (111 atoms): 272 to 908 s each on 16 vCPUs (AMD EPYC, Intel Xeon).", "melt and quench of the film with PET-MAD, 16 runs (132 atoms): 1,597 to 3,472 s each on 4 vCPUs (AMD EPYC).", "relaxation of the sheet on the film with PET-MAD and D3, 16 runs (168 atoms): 308 to 651 s each on 4 vCPUs (AMD EPYC).", "r²SCAN+rVV10 relaxation of the stack in our DFT code, 16 runs (168 atoms): 65 to 126 s each on 16 vCPUs (AMD EPYC)."]}